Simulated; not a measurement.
{"formula": "Sr14Nb6O29", "space_group": "P1", "property": "effective masses", "method": {"name": "r²SCAN without spin–orbit coupling or phonons, as the bare bands' conductivity masses, averaged over each edge's carriers at 300 K", "program": "The DFT code and BoltzTraP2 26.3.1"}, "notes": ["A carrier's mass is the harmonic mean over directions.", "The distance to the next band is the least at one k-point, among the states within 0.1 eV of the edge.", "A density-of-states mass gives the effective density of states at 300 K, and can lie under the conductivity mass where a band isn't parabolic.", "Values are capped at 50 mₑ. A heavier mass is only rough, and the interpolation's noise can make it far too light.", "Coordinates of k are in the reciprocal axes of the conventional cell.", "The remaining notes are on the crystal's structure and ground state.", "In a wide-gap oxide of Ti, V, Nb, Ta, Mo or W, the gap in r²SCAN is typically 0 to 15% below the measured edge of absorption, by our tests."], "caution": "Some of these results are doubtful; see the notes after them.", "structure": {"cell": {"a": 6.013, "b": 6.001, "c": 24.527, "alpha": 87.3, "beta": 85.2, "gamma": 60.52}, "sites": [["Sr", "1a", 0, 0, 0], ["Sr", "1a", 0.0072, 0.0224, 0.8576], ["Sr", "1a", 0.1555, 1.0636, 0.5353], ["Sr", "1a", 0.2407, 1.0328, 0.3918], ["Sr", "1a", 0.3579, 0.348, 0.7596], ["Sr", "1a", 0.3349, 0.3564, 0.0257], ["Sr", "1a", 0.4938, 0.3772, 0.6133], ["Sr", "1a", 0.5151, 0.3961, 0.4709], ["Sr", "1a", 0.6158, 0.8836, 0.2366], ["Sr", "1a", 0.7125, 0.6611, 0.7815], ["Sr", "1a", 0.658, 0.6844, 0.9207], ["Sr", "1a", 0.7956, 0.7424, 0.6363], ["Sr", "1a", 0.927, 0.6932, 0.376], ["Sr", "1a", 1.003, 0.1423, 0.1579], ["Nb", "1a", 0.1595, 0.9606, 0.697], ["Nb", "1a", 0.3346, 0.3474, 0.8919], ["Nb", "1a", 0.363, 0.5188, 0.1893], ["Nb", "1a", 0.6316, 0.6655, 0.0793], ["Nb", "1a", 0.5966, 0.3721, 0.3118], ["Nb", "1a", 0.8448, 0.7229, 0.5046], ["O", "1a", 0.0381, 0.4478, 0.8468], ["O", "1a", 0.0302, 0.7588, 0.2022], ["O", "1a", 0.1015, 0.632, 0.9435], ["O", "1a", 0.0863, 0.4073, 0.4581], ["O", "1a", 0.1397, 0.6373, 0.5509], ["O", "1a", 0.022, 0.1691, 0.7589], ["O", "1a", 0.3903, 0.1067, 0.677], ["O", "1a", 0.2462, 0.1122, 0.9342], ["O", "1a", 0.3084, 0.6517, 0.109], ["O", "1a", 0.3311, 0.2319, 0.1774], ["O", "1a", 0.3658, 0.6709, 0.2682], ["O", "1a", 0.4194, 0.5853, 0.8442], ["O", "1a", 0.3854, 0.562, 0.3737], ["O", "1a", 0.475, 0.6887, 0.0146], ["O", "1a", 0.4886, 0.6318, 0.6965], ["O", "1a", 0.569, 0.0521, 0.8396], ["O", "1a", 0.5704, 0.7949, 0.4551], ["O", "1a", 0.5851, 1.0643, 0.3311], ["O", "1a", 0.6387, 0.2495, 0.9368], ["O", "1a", 0.6025, 1.025, 0.5502], ["O", "1a", 0.6494, 0.6025, 0.1608], ["O", "1a", 0.6724, 0.2544, 0.2334], ["O", "1a", 0.6738, 0.9506, 0.0676], ["O", "1a", 0.7461, 0.5044, 0.5517], ["O", "1a", 0.9374, 0.353, 0.0646], ["O", "1a", 0.9018, 0.3543, 0.3273], ["O", "1a", 1.008, 0.7375, 0.7187], ["O", "1a", 0.9727, 0.0716, 0.6346], ["O", "1a", 0.9404, 0.9518, 0.456]], "relaxed_in": "r²SCAN", "starting_structure": "a calculated one from the Materials Project"}, "values": {"electron_mass_mₑ": 4.5, "electron_masses_by_direction_mₑ": {"at 9° from the normal to the bc plane": 2.1, "at 8° from b": 5.4, "normal to the ab plane": "over 50"}, "electron_density_of_states_mass_mₑ": 2.8, "effective_density_of_conduction_states_at_300_K_per_cm3": 1.2e+20, "conduction_bottom_at": "Γ", "distance_to_the_next_conduction_band_eV": 0.11, "hole_mass_mₑ": 8.8, "hole_masses_by_direction_mₑ": {"along [110]": 5.2, "along [1−10]": 6.7, "normal to the ab plane": "over 50"}, "hole_density_of_states_mass_mₑ": 7.1, "effective_density_of_valence_states_at_300_K_per_cm3": 4.8e+20, "valence_top_at": "zone-boundary point k = (0, 0.5, 0.5)", "distance_to_the_next_valence_band_eV": 0.07}, "ground_state": {"method": "r²SCAN", "program": "dft", "energy_above_hull_meV_per_atom": 56, "magnetic_order": "none"}, "notes_on_the_results": {"notes": ["Electrons, whose edge lies at Γ: 2.06 mₑ at 9° from the normal to the bc plane, 5.38 at 8° from b and 500 normal to the ab plane, with a harmonic mean of 4.45. Their density-of-states mass, with all bands and valleys, is 2.79 mₑ. At the edge's own wavevector, the next band lies 0.18 eV higher. Among the states within 0.1 eV of the edge, that vertical distance falls to about 0.11 eV.", "Holes, whose edge lies at the zone-boundary point k = (0, 0.5, 0.5): 5.17 mₑ along [110], 6.71 along [1−10] and over 54000 normal to the ab plane, with a harmonic mean of 8.76. Their density-of-states mass, with all bands and valleys, is 7.14 mₑ. At the edge's own wavevector, the next band lies 0.15 eV lower. Among the states within 0.1 eV of the edge, that vertical distance falls to about 0.07 eV.", "The remaining notes are on the crystal's structure and ground state.", "The crystal's relaxation moved far from the starting structure."], "on_the_method": {"known_error": "We have no test on bands as narrow as its electrons' and holes', whose masses depend strongly on the functional, and whose real carriers often hop as small polarons."}}, "run_times": {"this_property": ["r²SCAN single point with band energies, 4 runs (49 atoms, 16 k-points): from 83 s (bands at 43 k-points) to 8.8 min (bands at 320 k-points) on 16 vCPUs (AMD EPYC), summing to 24 min.", "BoltzTraP2, band interpolation and Boltzmann transport (49 atoms, 17 bands, 304 irreducible k-points): 4 s on 4 vCPUs (AMD EPYC).", "Together these used 6.4 vCPU-hours."]}}